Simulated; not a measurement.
{"formula": "KSi", "space_group": "P-43n", "property": "band gap under pressure", "method": {"name": "r²SCAN, from cells of slightly less and more volume with the shape and atoms relaxed, at 0 K", "program": "dft", "known_error": "In our tests of r²SCAN on nine mostly stiff crystals without moments, the gap's dE/d ln V was on average 1.0 eV from the measured one and its dE/dP 7 meV per GPa, though a soft crystal's error per GPa can be many times that."}, "notes": ["The remaining notes are on the crystal's structure and ground state.", "The gap in r²SCAN is typically 20 to 30% too narrow, by our tests."], "values": {"gap_slope_with_pressure_meV_per_GPa": 88.8, "gap_slope_with_log_volume_eV": -1.58, "least_direct_gap_slope_with_log_volume_eV": -1.58, "hydrostatic_bulk_modulus_GPa": 17.8}, "structure": {"cell": {"a": 12.621}, "sites": [["K", "8e", 0.1663, 0.1663, 0.1663], ["K", "24i", 0.0658, 0.1407, 0.6634], ["Si", "8e", 0.4324, 0.4324, 0.4324], ["Si", "24i", 0.0623, 0.4269, 0.6831]], "relaxed_in": "r²SCAN", "starting_structure": "a measured one from the Crystallography Open Database"}, "ground_state": {"method": "r²SCAN", "program": "dft", "energy_above_hull_meV_per_atom": 0, "band_gap_eV": 1.6, "magnetic_order": "none"}, "notes_on_the_results": {"notes": ["With 2% less and more volume (steps of 0.02 in ln V), and the shape and atoms relaxed, the pressure changes by +0.38 and −0.34 GPa, which is a bulk modulus of 17.8 GPa.", "The r²SCAN gap changes by +32 meV when squeezed and by −31 meV when stretched, so dE/d ln V is −1.58 eV and dE/dP is 88.8 meV per GPa.", "The gap stays direct, so the least direct gap has nearly the same slope."]}, "run_times": {"this_property": ["r²SCAN relaxation in a fixed cell, 3 runs (64 atoms, 3×3×3 k-mesh): from 21 s (1 step) to 34 s (3 steps) on 16 vCPUs (AMD EPYC), summing to 89 s.", "r²SCAN single point with band energies, 4 runs (64 atoms, bands at 22 k-points): from 51 s (2×2×2 k-mesh) to 2.1 min (4 k-points) on 16 vCPUs, summing to 4.9 min.", "Together these used 1.7 vCPU-hours."]}}